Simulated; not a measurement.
{"material": "amorphous Hf₈₇Ti₁₃ oxide", "family": "amorphous high-κ oxides", "design": {"base": "Hf", "second": "Ti", "second_percent": 13, "third": null, "third_percent": 0, "fourth": null, "fourth_percent": 0, "nitrogen": 0}, "nominal_atomic_percent": {"Hf": 29.0, "O": 66.67, "Ti": 4.33}, "method": "One cell of this glass, which learned potentials quenched from the melt and DFT then relaxed. One cell's values scatter about the glass's. Springs kept the hot anions from pairing. So fast a quench leaves more disorder than a real glass has, and the composition may really crystallise or unmix. VASP then calculated the cells in r²SCAN+rVV10 at one k-point, without spin. A cell counts as relaxed if no force is over 0.15 eV/Å. A learned potential proposes how the ions follow a strain or a field, and directions in which it slides are pinned. That can leave one cell's modulus a fifth too high. The moduli are Voigt's averages, an upper bound. Neighbours are counted within 1.32 times the cation's usual distance to its three nearest anions, and their means are over the cations. The mean bond length averages each kind of bond's median. The formation energy is from the elements' crystals and molecules, whose runs had their own cutoff and k-meshes, with no correction. The electrons' responses are plain r²SCAN's. The spectrum is of independent electrons on a finer mesh, with the empty bands raised by HSE06's shift. Tauc's line is fitted where α is 30,000 to 200,000 per cm, and no gap is given where it ends well below the cells' lowest transitions. The index is at 633 nm, from ε∞ in a finite field, with that spectrum's dispersion.", "check_against_measurements": {"summary": "Against measurements on dense films and bulk glasses of oxides and oxynitrides, this method's mean error, and its root-mean-square error in a change, were: density 1% low and 5% (45 cases); Young's modulus 18% low and 21% (29 cases); index 1% high and 3% (34 cases); dielectric constant κ 3% low and 37% (76 cases); Tauc gap 13% low and 23% (31 cases, and 1 with no value). Over amorphous materials of all sorts, they were 1% high and 2% for 50 bond lengths, and 1% high and 13% for 53 coordination numbers. No formation energy or thermal conductivity was compared.", "properties": {"density": {"bar": "met", "least_change_taken_as_resolved": "12%"}, "Young's modulus": {"bar": "missed, with an error in a change of 21% (23% among films), against a bar of 11% and 64% for predicting no change", "least_change_taken_as_resolved": "26%"}, "refractive index": {"bar": "missed, with an error in a change of 4.1% among films, against a bar of 3.5% and 19% for predicting no change", "least_change_taken_as_resolved": "7%"}, "dielectric constant κ": {"bar": "missed, with an error in a change of 37% (45% among films), against a bar of 15% and 90% for predicting no change", "least_change_taken_as_resolved": "57%"}, "Tauc gap": {"bar": "missed, with an error in a change of 23%, against a bar of 9% and 39% for predicting no change", "least_change_taken_as_resolved": "26%"}, "mean bond length": {"bar": "missed, with an error in a change of 2.7% among films, against a bar of 2% and 22% for predicting no change", "least_change_taken_as_resolved": "4%"}, "mean coordination number": {"bar": "missed, with an error in a change of 13% (15% among films), against a bar of 10% and 69% for predicting no change", "least_change_taken_as_resolved": "17%"}}}, "atoms_in_the_cell": {"Hf": 29, "O": 66, "Ti": 4}, "density_g_per_cm3": 8.745, "youngs_modulus_gpa": 128.67, "mean_coordination": 6.091, "mean_bond_length_angstrom": 2.078, "formation_energy_ev_per_atom": -3.684, "static_dielectric_constant": 18.946, "refractive_index": 2.114, "tauc_gap_ev": 4.151, "bulk_modulus_gpa": 131.245, "shear_modulus_gpa": 48.133, "electronic_dielectric_constant": 4.328, "hse06_gap_between_levels_at_gamma_ev": 4.541, "failures": [], "structure_from_the_learned_potential": {"cubic_cell_side_angstrom": 10.708, "positions_angstrom": {"Hf": [[8.086, 7.034, 10.659], [3.06, 8.212, 0.959], [0.693, 7.68, 9.57], [10.233, 8.816, 6.609], [1.851, 6.467, 6.162], [0.881, 7.395, 3.215], [0.704, 5.069, 0.93], [6.3, 4.985, 8.713], [4.316, 8.554, 4.219], [9.623, 1.032, 4.901], [4.265, 7.745, 8.599], [3.111, 0.154, 6.801], [8.367, 9.312, 3.124], [4.292, 5.3, 4.217], [6.078, 9.562, 0.84], [6.878, 7.666, 6.105], [2.664, 4.72, 9.074], [5.294, 1.814, 9.471], [7.164, 3.568, 5.046], [8.793, 2.904, 10.014], [2.098, 0.592, 10.027], [1.673, 0.114, 3.573], [6.729, 0.267, 6.25], [8.698, 6.002, 3.402], [2.879, 2.636, 1.739], [6.996, 1.799, 2.113], [10.342, 2.026, 1.997], [9.198, 5.161, 7.154], [10.546, 1.53, 8.024]], "O": [[5.208, 6.872, 5.164], [0.528, 1.782, 3.831], [3.025, 9.887, 4.903], [6.088, 2.001, 3.962], [9.826, 3.834, 0.712], [8.858, 4.821, 5.074], [5.842, 9.304, 5.251], [3.768, 0.759, 8.623], [6.105, 6.015, 10.532], [3.259, 6.118, 7.634], [7.396, 9.254, 7.25], [6.093, 0.823, 0.332], [1.919, 3.239, 7.904], [9.747, 7.91, 2.816], [4.58, 8.889, 2.23], [4.87, 1.007, 6.062], [10.679, 2.36, 6.166], [2.862, 7.037, 9.911], [6.551, 0.645, 8.265], [1.874, 6.699, 1.537], [4.566, 8.885, 10.325], [3.451, 1.161, 3.186], [8.298, 5.663, 9.074], [5.107, 3.812, 5.426], [2.608, 1.892, 5.619], [1.894, 9.06, 2.535], [3.861, 3.578, 3.22], [4.643, 6.047, 2.319], [6.706, 4.939, 3.524], [8.606, 1.644, 0.936], [9.635, 3.422, 8.275], [9.799, 0.04, 2.832], [8.961, 0.987, 9.26], [7.765, 7.558, 4.287], [2.83, 7.028, 4.33], [7.203, 4.578, 6.915], [0.379, 7.498, 5.174], [7.389, 8.99, 9.968], [1.413, 0.214, 7.994], [10.638, 5.603, 2.859], [1.737, 9.29, 10.474], [3.728, 8.992, 7.274], [9.799, 8.873, 8.774], [0.821, 5.581, 9.534], [8.887, 7.168, 6.722], [6.829, 10.534, 2.511], [5.935, 6.895, 7.878], [1.059, 7.849, 7.567], [3.616, 1.714, 0.115], [2.581, 4.256, 0.306], [8.627, 2.429, 3.403], [7.91, 1.901, 5.94], [0.575, 1.819, 9.94], [1.478, 0.951, 1.511], [5.948, 3.4, 1.354], [7.981, 5.695, 1.514], [10.051, 7.077, 0.216], [7.39, 8.227, 1.576], [4.581, 3.85, 8.929], [8.258, 10.18, 4.928], [0.39, 10.186, 5.174], [0.478, 5.095, 6.62], [1.124, 3.468, 2.119], [9.5, 0.044, 7.042], [6.924, 3.194, 9.516], [2.547, 4.704, 5.26]], "Ti": [[6.094, 5.177, 1.625], [8.247, 10.074, 8.726], [1.541, 3.362, 6.146], [4.334, 2.21, 4.564]]}}, "structure_relaxed_by_dft": {"cubic_cell_side_angstrom": 10.684, "positions_angstrom": {"Hf": [[8.06, 7.02, 10.613], [3.088, 8.149, 0.971], [0.685, 7.686, 9.563], [10.202, 8.804, 6.611], [1.848, 6.473, 6.158], [0.889, 7.369, 3.21], [0.69, 5.061, 0.917], [6.273, 4.963, 8.678], [4.311, 8.537, 4.218], [9.603, 1.038, 4.885], [4.262, 7.725, 8.581], [3.088, 0.154, 6.783], [8.359, 9.277, 3.13], [4.288, 5.292, 4.205], [6.072, 9.536, 0.852], [6.871, 7.638, 6.098], [2.65, 4.723, 9.055], [5.264, 1.818, 9.461], [7.147, 3.558, 5.018], [8.769, 2.921, 9.991], [2.09, 0.585, 10.015], [1.662, 0.109, 3.555], [6.72, 0.256, 6.23], [8.679, 5.983, 3.369], [2.87, 2.641, 1.733], [6.964, 1.793, 2.098], [10.319, 2.025, 1.983], [9.179, 5.138, 7.132], [10.533, 1.542, 8.012]], "O": [[5.206, 6.854, 5.154], [0.538, 1.786, 3.819], [3.027, 9.876, 4.885], [6.069, 1.992, 3.944], [9.78, 3.844, 0.728], [8.835, 4.811, 5.048], [5.851, 9.283, 5.223], [3.758, 0.75, 8.603], [6.072, 6.008, 10.489], [3.263, 6.108, 7.61], [7.402, 9.225, 7.234], [6.064, 0.82, 0.342], [1.887, 3.229, 7.887], [9.732, 7.873, 2.806], [4.588, 8.886, 2.236], [4.857, 0.99, 6.047], [10.646, 2.357, 6.145], [2.884, 6.979, 9.899], [6.54, 0.628, 8.249], [1.856, 6.671, 1.523], [4.571, 8.853, 10.303], [3.436, 1.171, 3.179], [8.273, 5.619, 9.056], [5.091, 3.795, 5.417], [2.603, 1.893, 5.615], [1.909, 9.021, 2.528], [3.846, 3.585, 3.208], [4.618, 6.081, 2.297], [6.66, 4.919, 3.501], [8.58, 1.654, 0.929], [9.614, 3.42, 8.25], [9.805, 0.029, 2.838], [8.951, 1.001, 9.249], [7.753, 7.526, 4.276], [2.826, 7.009, 4.326], [7.178, 4.572, 6.88], [0.381, 7.51, 5.17], [7.383, 8.971, 9.953], [1.402, 0.202, 7.999], [10.62, 5.58, 2.859], [1.764, 9.255, 10.457], [3.732, 8.97, 7.24], [9.779, 8.843, 8.765], [0.813, 5.579, 9.497], [8.87, 7.14, 6.717], [6.846, 10.51, 2.51], [5.936, 6.884, 7.862], [1.068, 7.837, 7.563], [3.611, 1.711, 0.115], [2.567, 4.24, 0.299], [8.599, 2.419, 3.393], [7.887, 1.895, 5.919], [0.567, 1.835, 9.94], [1.479, 0.946, 1.503], [5.899, 3.391, 1.323], [7.935, 5.681, 1.491], [10.02, 7.034, 0.227], [7.386, 8.196, 1.578], [4.555, 3.834, 8.902], [8.271, 10.132, 4.94], [0.413, 10.189, 5.187], [0.476, 5.093, 6.596], [1.114, 3.462, 2.114], [9.474, 0.056, 7.048], [6.899, 3.172, 9.467], [2.553, 4.7, 5.266]], "Ti": [[6.055, 5.173, 1.602], [8.212, 10.081, 8.709], [1.525, 3.368, 6.125], [4.313, 2.2, 4.569]]}}, "run_times": ["melt and quench on the learned potential PET-MAD-S 1.6 (with VASP's single points, to correct its pressure), 6 runs (99 to 102 atoms): 4,747 to 11,078 s each on 4 vCPUs (AMD EPYC).", "r²SCAN+rVV10 relaxation in VASP, 6 runs (99 to 102 atoms): 330 to 897 s each on 16 vCPUs (AMD EPYC, Intel Xeon).", "r²SCAN response to a field in VASP, 4 runs (99 to 102 atoms): 1,627 to 2,556 s each on 16 vCPUs (AMD EPYC).", "r²SCAN+rVV10 force constants in VASP, 4 runs (99 to 102 atoms): 710 to 2,202 s each on 16 vCPUs (AMD EPYC, Intel Xeon).", "r²SCAN+rVV10 elastic constants in VASP, 6 runs (99 to 102 atoms): 1,058 to 2,728 s each on 16 vCPUs (AMD EPYC, Intel Xeon).", "HSE06 levels in VASP, 4 runs (99 to 102 atoms): 176 to 468 s each on 16 vCPUs (AMD EPYC, Intel Xeon).", "r²SCAN optical spectrum in VASP, 4 runs (99 to 102 atoms): 603 to 1,171 s each on 16 vCPUs (AMD EPYC, Intel Xeon)."]}